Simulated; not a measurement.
{"step": "CH3NHCH2* → CH3NHCH* + H*", "face": "W(110)", "about": "Part of a network of reactions for the thermal atomic layer deposition of W on itself. The slab was cut from the crystal at rev-vdW-DF2's lattice (a = 3.172 Å), and is 6.7 Å thick, with its lowest 50% of atoms held. In rev-vdW-DF2's tests of this slab with Cl, CO and an adatom, a finer k-mesh than the energies' moved an energy of adsorption by up to 0.04 eV (2.1%), a wider cell (where the site was the same) by 0.010 eV (0.5%), and more held layers by 0.02 eV (0.8%), where the percentages are of those energies' mean size.", "method": "Plane-wave PAW DFT in our DFT code. rev-vdW-DF2 made the structures and vibrations, from starts that learned potentials proposed, and r²SCAN+rVV10, optB88-vdW and RPBE are single points on those structures. optB88-vdW is close kin to rev-vdW-DF2, so their agreement shows little, and RPBE has no dispersion, so it binds large fragments too weakly. A star marks what is adsorbed. Each fragment is alone in its cell on a clean face, where a film that grows is crowded and rough. Energies are electronic, with no zero-point energy unless they say so. The slab is W64, with its lowest 32 atoms held, in a cell of 1.14 nm² by 25 Å, with a dipole correction. Its k-mesh is 3×3 for structures and 3×3 for energies, which are extrapolated from a Gaussian smearing of 0.2 eV. Each energy had a search for lower electronic states. rev-vdW-DF2's also tested for a magnet, and the other methods have spin only where it found one. Wavenumbers are with the slab held still, so by the reduced mass the stretch of a bond to one of its atoms is too low, by up to about half where that atom is much the lighter. Reactants and products are each at their lowest found, and apart, from runs that aren't among those timed here. Atoms count as bonded within 1.22 times the sum of their covalent radii plus 0.1 Å, and hollows of different stacking aren't told apart.", "search": "The learned potential PET-MAD began 18 scans and 40 guesses with the bonds half made, and refined the lowest, which it also tried at 24 other places. Another learned potential climbed from 32 copies of the lowest tops. DFT tried 4 of the lowest paths, and a lower one may exist. Moves between sites and conformers are taken to be faster than the step. One calculator jumped between all these structures, which is the likely cause of any warning on its trajectory's energy.", "known_errors": ["Against 15 barriers of small molecules on Ru, Rh, Ir and NiAl, derived from measurements (three are those of functionals that match molecular beams, one of them RPBE), the mean absolute error was 0.41 eV (46% of the mean size) in rev-vdW-DF2, 0.50 (55%) in r²SCAN+rVV10, 0.35 (39%) in optB88-vdW and 0.16 (18%) in RPBE. On average rev-vdW-DF2 put the 7 from the gas 0.56 eV (77%) too low, the 5 splittings on the surface 0.29 eV (31%) too low and the 3 recombinations 0.28 eV (22%) too high. In rev-vdW-DF2, 29 differences between them of over 0.2 eV (0.87 on average) were 58% off, and 86% had the right sign. So rev-vdW-DF2 missed our pass mark (0.2 eV and 25%, with differences under 50% off and 85% right in sign). RPBE met it. Trends between faces are barely tested. No measured case had a halogen, a precursor or a large ligand, or was on Mo or a silicide.", "A random 162 steps were searched again on PET-MAD alone, about three times as hard and from another seed. In rev-vdW-DF2 its top was over 0.1 eV lower (about 14% of a typical barrier) in 24, and that much higher in 11. Only 10 of the lower ones were converged saddles that lead to the products, and those were at most 0.5 eV lower.", "As a test of the program alone, VASP made r²SCAN+rVV10 single points on the same structures for 1099 steps of smaller fragments without spin. Its barriers differed from our DFT code's by a mean 0.004 eV (0.6% of their mean size), and by at most 0.03."], "outcome": "The top is a saddle that was converged on DFT's forces, with a negative curvature along its mode. DFT relaxations from its two sides gave the structures before and after it. Those could stop at 0.05 eV/Å, so either may be a shelf and no true minimum.", "top_above_the_reactants_eV": {"rev-vdW-DF2": 0.51, "r²SCAN+rVV10": 0.49, "optB88-vdW": 0.59, "RPBE": 0.57, "range": "0.10 eV, 19% of their mean size (0.10 eV without RPBE)"}, "reaction_energy_eV": {"rev-vdW-DF2": -0.44, "r²SCAN+rVV10": -0.56, "optB88-vdW": -0.37, "RPBE": -0.42, "range": "0.19 eV, 42% of their mean size (0.19 eV without RPBE)", "signs": "agree"}, "rates": {"about": "By transition-state theory, at kT/h over the highest in free energy of the top and the two sides, with no tunnelling, diffusion or count of equivalent paths. Where two fragments meet, a constant is per site, and is to be multiplied by both coverages. The adsorbate's atoms vibrate harmonically on a rigid slab, with imaginary modes and those under 50 cm⁻¹ raised to that, which understates the entropy of what is loosely bound.", "°C": [200, 300, 400], "forward": {"rev-vdW-DF2_zero_point_change_to_the_top_eV": -0.17, "rev-vdW-DF2_prefactor_over_the_top_at_300_°C_per_s": "8.3e+12", "log10_rate_constant_per_s": {"rev-vdW-DF2": [9.2, 9.9, 10.4], "r²SCAN+rVV10": [9.4, 10.1, 10.6], "optB88-vdW": [8.3, 9.2, 9.8], "RPBE": [8.6, 9.4, 10.0], "range": [1.1, 0.9, 0.8], "range_without_RPBE": [1.1, 0.9, 0.8]}}, "backward": {"rev-vdW-DF2_zero_point_change_to_the_top_eV": -0.03, "rev-vdW-DF2_prefactor_over_the_top_at_300_°C_per_s": "1.1e+13", "log10_rate_constant_per_s": {"rev-vdW-DF2": [3.3, 5.0, 6.3], "r²SCAN+rVV10": [2.2, 4.1, 5.5], "optB88-vdW": [3.1, 4.9, 6.1], "RPBE": [2.8, 4.6, 5.9], "range": [1.1, 0.9, 0.8], "range_without_RPBE": [1.1, 0.9, 0.8]}}}, "in_rev-vdW-DF2": {"apart": {"CH3NHCH2*": "C to 2 W; N to 1 W", "CH3NHCH*": "C to 3 W; N to 1 W", "H*": "H to 3 W"}, "along_the_path": {"before": {"eV_against_the_top_on_the_structures_mesh": -0.52, "parting_C1–H3_Å": 1.11, "bonded": "C to 2 W; N to 1 W"}, "top": {"eV_against_the_top_on_the_structures_mesh": 0.0, "parting_C1–H3_Å": 1.61, "bonded": "C to 3 W; H to 1 W; N to 1 W"}, "after": {"eV_against_the_top_on_the_structures_mesh": -0.92, "parting_C1–H3_Å": 3.14, "bonded": "C to 3 W; H to 1 W; H to 3 W; N to 1 W"}}, "at_the_top": {"bonds_to_the_slab_Å": {"C1–W(s)": [2.17, 2.26, 2.35], "H3–W(s)": [1.82], "N4–W(s)": [2.22]}, "own_bonds_Å": {"C1–H2": 1.14, "C1–N4": 1.46, "N4–H5": 1.03, "N4–C6": 1.47, "C6–H7": 1.1, "C6–H8": 1.1, "C6–H9": 1.1}, "bader_charge_e": -0.71, "bader_charges_e": {"C1": -0.3, "H2": 0.02, "H3": -0.17, "N4": -1.03, "H5": 0.38, "C6": 0.3, "H7": 0.04, "H8": 0.03, "H9": 0.02}, "work_function_eV": {"clean": 5.02, "with_it": 4.16}, "d_band_centre_of_the_bonded_atoms_when_clean_eV": 0.0, "largest_move_of_a_slab_atom_Å": 0.1, "wavenumbers_cm-1": "935i 90 140 201 239 282 348 384 512 536 760 836 936 1061 1095 1120 1192 1360 1392 1425 1435 1629 2548 2923 2993 3037 3307", "structure_Å": "C1 0.00 0.00 1.54; H2 0.81 0.57 2.10; H3 -1.25 0.96 1.86; N4 -0.34 -1.24 2.24; H5 -1.30 -1.20 2.59; C6 0.59 -1.73 3.26; H7 0.30 -2.76 3.54; H8 1.61 -1.77 2.84; H9 0.58 -1.08 4.15; W(s) 1.50 0.77 0.03; W(s) -1.33 0.84 0.04; W(s) -0.32 -1.82 0.09"}}, "run_times": ["a search for a fragment's poses with the learned potential PET-MAD (73 atoms): 360 s on 16 vCPUs (Intel Xeon).", "a search for a step's saddles with the learned potential PET-MAD (73 atoms): 501 s on 16 vCPUs (AMD EPYC).", "rev-vdW-DF2 search for a saddle and its ends in our DFT code, with the learned potential PET-MAD choosing the steps, 2 runs (73 atoms): 1,414 to 2,099 s each on 16 vCPUs (Intel Xeon).", "rev-vdW-DF2 relaxation of a slab in our DFT code (64 atoms): 78 s on 16 vCPUs (Intel Xeon).", "rev-vdW-DF2 single point on a slab in our DFT code, with a search for lower electronic states, 3 runs (64 to 73 atoms): 122 to 460 s each on 16 vCPUs (AMD EPYC, Intel Xeon).", "r²SCAN+rVV10 single point on a slab in our DFT code, with a search for lower electronic states, 2 runs (64 to 73 atoms): 151 to 178 s each on 16 vCPUs (AMD EPYC).", "optB88-vdW single point on a slab in our DFT code, with a search for lower electronic states, 2 runs (64 to 73 atoms): 45 to 99 s each on 16 vCPUs (AMD EPYC, Intel Xeon).", "RPBE single point on a slab in our DFT code, with a search for lower electronic states, 2 runs (64 to 73 atoms): 29 to 45 s each on 16 vCPUs (AMD EPYC).", "searches for saddles and their ends with a learned potential, and not DFT (73 atoms): 17 s on one shared H100.", "rev-vdW-DF2 force constants of an adsorbate by finite differences in our DFT code, 2 runs (73 atoms): 916 to 1,848 s each on 16 vCPUs (AMD EPYC, Intel Xeon)."]}